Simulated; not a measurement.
{"material": "amorphous ZrO₂", "defect": "Re in place of Zr", "method": "These results are calculated by density functional theory, in the hybrid HSE06 unless a key names another functional. The film is modelled by 6 periodic cells, with no surface, which were chosen from 12 for a low energy and a wide gap. First the learned potential PET-MAD-S 1.6 quenched them from the melt at about 70 K/ps, with springs to keep hot anions from pairing. r²SCAN then aged each by keeping whichever of over 100 local disturbances lowered it, and r²SCAN+rVV10 relaxed it to zero stress. Plain r²SCAN then relaxed its atoms once more. Each site is a random Zr atom of a cell. The film only relaxes about the defect, and isn't melted or annealed with it, so an impurity that was there during growth may be bonded otherwise. Our plane-wave PAW DFT code relaxed each charge at fixed volume and spin, first in r²SCAN (500 eV) from distorted starts and from the neighbouring charges' structures, and then in HSE06 (450 eV) from the best of those, at Γ. Spin–orbit coupling and zero-point motion are left out. Charged cells have Kumagai and Oba's correction, and vertical levels that of Gake et al., both in our own code, with the film's dielectric constants from perturbation theory in r²SCAN, at Γ in one to three of its cells.", "known_error": "In our tests, mostly on vacancies, H and main-group guests in oxides and nitrides, a site's thermodynamic level in HSE06 moved by 0.05 eV in VASP at the same structures (root mean square), by 0.2 in a cell four times as large, and by 0.2 with 60% more starts, which moved a mean of six sites by 0.1. Most hardly moved, and a few by 1 eV or more. Those starts moved HSE06's vertical levels by 0.4 eV, and formation energies in both HSE06 and r²SCAN by 0.2, apart from two sites in Si₃N₄. Where we compared them, HSE06's gaps of such cells lay from about 1.5 eV under measured ones (SiO₂ and AlN) to about 1 over (Nb₂O₅), so whether a level near an edge is in a real film's gap isn't settled.", "check_against_measurements": "In HSE06, eleven vertical levels in amorphous oxides were 0.9 eV from measured absorption, photoemission and detrapping energies (root mean square), which misses our bar of 0.6, though an absorption also has the attraction that these leave out. The error in a change was 1.2 eV, against 2.1 for predicting none. HSE06's thermodynamic levels in two silicate glasses failed against redox potentials in melts: under 80% of pairs were in order, and changes were worse than predicting none. A melt compensates each charge and these cells don't, and the errors follow the defect's charge, by about 1 eV for each unit.", "definitions": "A level is the Fermi level at which two relaxed charges are equal in energy, whatever barrier lies between them. A vertical level keeps the atoms of its first charge, and has no attraction between electron and hole. Each method's edges are its own highest filled and lowest empty levels of the same cell with nothing added. They can be tail states, and they and the film's own traps can lie on the miscoordinated atoms that a fast quench leaves. U is the level at which a charge gains an electron less that at which it loses one. It is given only at sites where every carrier is on or beside the defect, and the spin on the Re changes in both steps with no bond between anions made or broken, so its mean needn't be the difference of the mean levels. A carrier counts as spread if under about half of it lies in a sphere of 15 atoms' volume. So small a cell can't hold a shallow, hydrogen-like state. A state with no unpaired electron is spin-restricted. Each method has its own state of each charge, which is the lowest that it found, except that one with a spread carrier has to be 0.7 eV lower to count, and one with a carrier trapped elsewhere 0.5 eV. Charges that weren't tried can be lower, as the film itself can trap further carriers. A bond is any contact within 0.45 Å of the covalent radii's sum that no third atom bridges at over 80°. Formation energies have the Fermi level at the method's own valence edge, and exchange atoms with hcp Re and ω-Zr. They leave out what the glass itself gained, where undoing the defect shows a gain. If the Re held all the change, its formal valence would be the charge plus 4. An atom's spin or share is that in its Voronoi cell.", "charges_tried": ["+3", "+2", "+1", "0", "−1"], "site": "3 of 6", "place_angstrom": [1.01, 1.56, 10.16], "bonds_of_the_Zr_that_was_there_in_r2scan": "O at 2.05, O at 2.06, O at 2.12, O at 2.13, O at 2.14, O at 2.14 Å", "the_host_cells_atoms_by_number_of_bonds_in_r2scan": {"O": {"2": 2, "3": 44, "4": 26}, "Zr": {"5": 1, "6": 14, "7": 17, "8": 4}}, "structure_before_relaxing_made_from_the_r2scan_host": {"lattice_angstrom": [[10.934, -0.122, 0.162], [-0.114, 11.28, 0.072], [0.161, 0.07, 10.862]], "positions_angstrom": {"O1": [3.13, 9.31, 3.2], "O2": [2.6, 5.38, 9.8], "O3": [5.47, 4.79, 5.38], "O4": [10.8, 6.61, 10.31], "O5": [4.55, 7.03, 3.26], "O6": [2.62, 10.76, 8.12], "O7": [4.6, 0.75, 9.43], "O8": [3.43, 4.46, 2.07], "O9": [6.38, 7.21, 7.99], "O10": [10.29, 1.44, 11.53], "O11": [7.09, 6.42, 3.68], "O12": [6.81, 1.28, 4.74], "O13": [9.45, -0.11, 6.65], "O14": [0.7, 9.49, 3.93], "O15": [7.52, 9.7, 7.96], "O16": [8.4, 7.69, 9.93], "O17": [2.09, 2.19, 8.44], "O18": [2.09, 0.56, 2.9], "O19": [9.95, 2.79, 7.47], "O20": [8.09, 10.7, 4.19], "O21": [4.83, 9.09, 8.9], "O22": [7.8, 10.85, 10.19], "O23": [1.36, 7.56, 6.01], "O24": [4.35, 2.72, 0.36], "O25": [3.5, 4.63, 7.32], "O26": [9.49, 7.07, 3.08], "O27": [10.01, 9.75, 10.71], "O28": [7.24, 2.45, 10.12], "O29": [2.85, 8.97, 0.73], "O30": [9.56, 6.37, 6.43], "O31": [8.59, 5.69, 1.14], "O32": [11.3, 3.45, 9.98], "O33": [6.01, 9.33, 2.89], "O34": [0.92, 5.54, 1.14], "O35": [10.4, 11.09, 2.65], "O36": [4.42, 11.37, 4.52], "O37": [10.81, 5.21, 4.39], "O38": [1.76, 3.09, 3.58], "O39": [4.76, 0.81, 1.92], "O40": [8.69, 3.93, 5.16], "O41": [4.44, 7.04, 6.27], "O42": [0.84, 10.7, 6.16], "O43": [-0.87, 3.77, 2.12], "O44": [10.79, 1.36, 4.8], "O45": [3.03, 5.32, 4.55], "O46": [4.48, 3.01, 3.83], "O47": [6.97, 3.86, 3.37], "O48": [7.43, 1.69, 7.17], "O49": [7.08, 4.29, 7.31], "O50": [3.61, 6.7, 0.73], "O51": [1.58, 7.08, 3.39], "O52": [0.49, 8.33, 1.2], "O53": [8.52, -2.15, 1.88], "O54": [2.6, 1.38, 5.91], "O55": [9.32, 8.7, 5.12], "O56": [7.27, 0.68, 1.59], "O57": [3.28, 9.25, 5.98], "O58": [-0.09, 0.63, 8.6], "O59": [2.0, -0.06, 10.96], "O60": [5.85, 5.12, 1.22], "O61": [8.75, 4.98, 9.45], "O62": [4.89, 2.57, 6.55], "O63": [2.16, 8.43, 9.18], "O64": [5.61, 5.13, 9.49], "O65": [1.75, 2.48, 11.95], "O66": [5.15, 10.12, 0.27], "O67": [11.18, 5.35, 8.0], "O68": [6.61, 9.12, 5.47], "O69": [5.36, 10.92, 7.0], "O70": [6.27, 7.72, 11.27], "O71": [10.48, 8.63, 8.12], "O72": [1.26, 3.57, 6.27], "Zr73": [6.75, 3.14, 5.47], "Zr74": [9.7, 6.71, 8.46], "Zr75": [10.09, 10.6, 4.74], "Zr76": [8.11, 3.04, 8.47], "Zr77": [9.52, 7.8, 0.93], "Zr78": [0.22, 1.96, 2.57], "Zr79": [1.61, 5.07, 3.0], "Zr80": [6.15, 0.06, 3.25], "Zr81": [8.96, -0.27, 1.03], "Zr82": [0.53, 1.47, 6.7], "Zr83": [10.26, 4.59, 0.39], "Zr84": [1.49, 9.95, 1.99], "Zr85": [1.77, 4.26, 8.33], "Zr86": [3.31, 3.48, 5.48], "Zr87": [4.24, 4.82, 10.97], "Zr88": [5.41, 5.53, 7.36], "Zr89": [6.99, 5.89, -0.26], "Zr90": [7.69, 8.39, 3.82], "Zr91": [8.64, 5.02, 3.35], "Zr92": [4.13, 0.97, 7.46], "Zr93": [3.44, 10.21, 9.93], "Zr94": [5.26, 5.06, 3.3], "Zr95": [5.36, 8.72, 6.94], "Zr96": [4.59, 8.38, 1.72], "Zr97": [3.38, 2.28, 2.22], "Zr98": [1.96, 7.23, 10.82], "Zr99": [10.34, 4.45, 6.24], "Zr100": [7.32, 11.15, 6.26], "Zr101": [2.62, 10.86, 4.73], "Zr102": [10.79, 7.36, 4.73], "Zr103": [9.37, 10.25, 8.75], "Zr104": [3.12, 7.51, 4.69], "Zr105": [1.57, 9.12, 7.35], "Zr106": [6.62, 9.15, 9.83], "Zr107": [5.93, 1.19, 10.98], "Re108": [1.01, 1.56, 10.16]}}, "gap_in_hse06_ev": 5.15, "gap_in_r2scan_ev": 3.99, "levels": [{"charges": "+3/+2", "above_valence_edge_in_hse06_ev": 1.69, "below_conduction_edge_in_hse06_ev": 3.45, "above_valence_edge_in_r2scan_ev": 1.25}, {"charges": "+2/+1", "above_valence_edge_in_hse06_ev": 2.22, "below_conduction_edge_in_hse06_ev": 2.93, "above_valence_edge_in_r2scan_ev": 1.6}, {"charges": "+1/0", "above_valence_edge_in_hse06_ev": 2.74, "below_conduction_edge_in_hse06_ev": 2.41, "above_valence_edge_in_r2scan_ev": 2.1}, {"charges": "0/−1", "above_valence_edge_in_hse06_ev": 4.31, "below_conduction_edge_in_hse06_ev": 0.84, "above_valence_edge_in_r2scan_ev": 3.47}], "vertical_levels": [{"from_charge": "+3", "to_charge": "+2", "above_valence_edge_in_hse06_ev": 2.65, "below_conduction_edge_in_hse06_ev": 2.49}, {"from_charge": "+2", "to_charge": "+3", "above_valence_edge_in_hse06_ev": 0.43, "below_conduction_edge_in_hse06_ev": 4.72}, {"from_charge": "+2", "to_charge": "+1", "above_valence_edge_in_hse06_ev": 3.25, "below_conduction_edge_in_hse06_ev": 1.89}, {"from_charge": "+1", "to_charge": "+2", "above_valence_edge_in_hse06_ev": 1.2, "below_conduction_edge_in_hse06_ev": 3.94}, {"from_charge": "+1", "to_charge": "0", "above_valence_edge_in_hse06_ev": 3.96, "below_conduction_edge_in_hse06_ev": 1.18}, {"from_charge": "0", "to_charge": "+1", "above_valence_edge_in_hse06_ev": 1.6, "below_conduction_edge_in_hse06_ev": 3.55}, {"from_charge": "0", "to_charge": "−1", "above_valence_edge_in_hse06_ev": 5.13, "below_conduction_edge_in_hse06_ev": 0.02}, {"from_charge": "−1", "to_charge": "0", "above_valence_edge_in_hse06_ev": 3.3, "below_conduction_edge_in_hse06_ev": 1.85}], "u_by_charge_in_hse06_ev": {"+2": 0.52, "+1": 0.52, "0": 1.57}, "states_in_hse06": [{"charge": "+3", "unpaired_electrons": 0, "lowest_of_the_charges_tried_at_fermi_levels": "below 1.69 eV", "formation_energy_in_r2scan_ev": 2.14, "correction_included_in_hse06_ev": 0.6, "bonds_of_the_added_Re": "O at 1.76, O at 1.77, O at 1.84, O at 1.86, O at 2.00, O at 2.04 Å", "unpaired_electrons_tried_in_either_method": [0], "starts": {"HSE06": 1, "r²SCAN": 7}, "largest_force_ev_per_angstrom": 0.027, "relaxed_positions_of_atoms_that_moved_over_0.15_angstrom": {"O9": [6.54, 7.17, 7.71], "O10": [10.32, 1.18, 11.04], "O12": [7.08, 1.16, 4.79], "O14": [0.56, 9.45, 3.82], "O15": [7.67, 9.73, 8.06], "O17": [2.08, 2.17, 8.81], "O20": [8.28, 10.58, 3.57], "O21": [4.97, 9.01, 8.86], "O22": [7.9, 10.81, 10.29], "O29": [2.83, 9.15, 0.69], "O32": [11.21, 3.3, 9.97], "O35": [10.53, 11.19, 2.49], "O43": [-0.9, 3.6, 2.01], "O53": [8.28, -2.39, 1.63], "O58": [0.08, 0.66, 8.59], "O59": [1.85, 0.1, 10.62], "O65": [1.66, 2.35, 11.72], "O68": [6.69, 9.36, 5.39], "Zr78": [0.25, 2.02, 2.71], "Zr81": [8.85, -0.46, 1.27], "Zr93": [3.58, 10.12, 9.81], "Zr100": [7.36, 11.2, 6.5], "Zr103": [9.48, 10.26, 8.92]}}, {"charge": "+2", "unpaired_electrons": 1, "carriers": "on or beside the defect", "lowest_of_the_charges_tried_at_fermi_levels": "above 1.69 eV and below 2.22 eV", "formation_energy_in_r2scan_ev": 3.39, "correction_included_in_hse06_ev": 0.3, "bonds_of_the_added_Re": "O at 1.77, O at 1.85, O at 1.94, O at 1.97, O at 1.98, O at 2.03 Å", "atoms_with_most_spin": [{"atom": "Re108", "spin": 0.73}], "unpaired_electrons_tried_in_either_method": [1], "starts": {"HSE06": 1, "r²SCAN": 8}, "largest_force_ev_per_angstrom": 0.021, "relaxed_positions_of_atoms_that_moved_over_0.15_angstrom": {"O10": [10.32, 1.34, 11.34], "O17": [1.94, 2.15, 8.56], "O29": [2.8, 9.15, 0.72], "O32": [11.27, 3.31, 10.04], "O59": [1.87, 0.17, 10.65], "O65": [1.69, 2.38, 11.82]}}, {"charge": "+1", "unpaired_electrons": 2, "carriers": "on or beside the defect", "lowest_of_the_charges_tried_at_fermi_levels": "above 2.22 eV and below 2.74 eV", "formation_energy_in_r2scan_ev": 4.99, "correction_included_in_hse06_ev": 0.07, "bonds_of_the_added_Re": "O at 1.86, O at 1.89, O at 1.96, O at 2.00, O at 2.08, O at 2.08 Å", "atoms_with_most_spin": [{"atom": "Re108", "spin": 1.45}, {"atom": "O59", "spin": 0.1, "from_the_added_atom_angstrom": 1.9, "bonds": "Re at 1.89, Zr at 2.22, Zr at 2.38 Å"}], "unpaired_electrons_tried_in_either_method": [0, 2], "starts": {"HSE06": 1, "r²SCAN": 9}, "largest_force_ev_per_angstrom": 0.044, "relaxed_positions_of_atoms_that_moved_over_0.15_angstrom": {"O10": [10.35, 1.35, 11.35], "O17": [1.97, 2.15, 8.6], "O59": [1.9, 0.01, 10.77]}}, {"charge": "0", "unpaired_electrons": 3, "carriers": "on or beside the defect", "lowest_of_the_charges_tried_at_fermi_levels": "above 2.74 eV and below 4.31 eV", "formation_energy_in_r2scan_ev": 7.09, "bonds_of_the_added_Re": "O at 1.98, O at 2.03, O at 2.03, O at 2.04, O at 2.07, O at 2.09 Å", "atoms_with_most_spin": [{"atom": "Re108", "spin": 2.25}, {"atom": "O59", "spin": 0.12, "from_the_added_atom_angstrom": 2.0, "bonds": "Re at 2.04, Zr at 2.14, Zr at 2.22 Å"}, {"atom": "O10", "spin": 0.12, "from_the_added_atom_angstrom": 2.0, "bonds": "Re at 1.98, Zr at 2.05, Zr at 2.27 Å"}, {"atom": "O17", "spin": 0.1, "from_the_added_atom_angstrom": 2.1, "bonds": "Zr at 2.09, Re at 2.09, Zr at 2.45, Zr at 2.58 Å"}], "unpaired_electrons_tried_in_either_method": [1, 3], "starts": {"HSE06": 1, "r²SCAN": 10}, "largest_force_ev_per_angstrom": 0.046}, {"charge": "−1", "unpaired_electrons": 2, "carriers": "on or beside the defect", "lowest_of_the_charges_tried_at_fermi_levels": "above 4.31 eV", "formation_energy_in_r2scan_ev": 10.55, "correction_included_in_hse06_ev": 0.07, "bonds_of_the_added_Re": "O at 2.04, O at 2.07, O at 2.07, O at 2.10, O at 2.14, O at 2.15 Å", "atoms_with_most_spin": [{"atom": "Re108", "spin": 1.61}], "other_minima": [{"uncorrected_energy_over_this_in_hse06_ev": 0.56, "unpaired_electrons": 4, "carriers": "some trapped elsewhere in the film"}], "unpaired_electrons_tried_in_either_method": [0, 2, 4], "starts": {"HSE06": 2, "r²SCAN": 10}, "largest_force_ev_per_angstrom": 0.026, "relaxed_positions_of_atoms_that_moved_over_0.15_angstrom": {"O17": [2.02, 2.04, 8.32], "O32": [11.08, 3.36, 9.96], "Zr85": [1.75, 4.1, 8.44]}}]}